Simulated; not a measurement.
{"material": "amorphous Si₀.₆Sc₀.₄O₁.₈ on Si", "family": "amorphous insulators on silicon, germanium and other cubic channels", "design": {"channel": "Si", "host": "Si", "guest": "Sc", "share": 0.4, "nitrogen": 0}, "what": "band alignment of amorphous Si₀.₆Sc₀.₄O₁.₈ and Si(001), as the mean of 10 stacks", "method": "A stack is periodic, with two abrupt interfaces on Si(001), and has no native oxide, interlayer, hydrogen or fixed charge. The insulator has just enough extra anions to take the electrons of the faces' cut bonds. The insulator was melted and quenched between the faces by the learned potential PET-MAD, with every mass set to 25 u, under restraints that keep the channel whole, its back bonds free of anions, the anions apart and the film unpolarised. Then r²SCAN relaxed it for up to about eight steps at one k-point, with the channel's inner planes held, and lined up the two sides by the potentials at their atoms. The insulator's edges are medians over 6 cells of the glass alone, which PET-MAD quenched and r²SCAN relaxed. They are from PBE0 with 1/ε∞ of exact exchange, in one snapshot of PET-MAD's zero-point and 300 K vibrations. The channel's edges are HSE06's at r²SCAN's lattice, with the valence edge raised as spin–orbit coupling raises r²SCAN's. The code is our DFT code, but for the channel's lattice and spin–orbit shift and the glass's ε∞, which are VASP's. The optical permittivity is from r²SCAN in VASP.", "check_against_measurements": {"summary": "This method failed its check, against internal photoemission from one group on 12 channels and photoemission from seven groups on silicon. Between channels, a change in the insulator's conduction edge over the channel's valence edge was 0.68 eV off (root mean square), where 0.5 was allowed and predicting no change gives 0.70. A change of insulator was 0.69 eV off for electrons, against 0.64, and 0.87 for holes, against 0.92. Without silica, both were about twice as far off as predicting no change. Against internal photoemission, the conduction edges of insulators other than silica lay 0.5 eV too low on silicon, on average, and 0.5 eV too high on germanium. Barriers for holes were 0.7 eV too high on average, and Al₂O₃'s and HfO₂'s on silicon 0.9 to 2.3 eV too high. Nine of the alloy channels weren't compared, SiGe among them. The channel's gap, which the barrier for electrons subtracts, is unchecked, as are the density, the permittivity and the bonds.", "properties": {}}, "caveats": ["The potential feels no long-range field, and it sets where the ions near the interface end up, and so the interface's dipole. Melting eight pairs again in r²SCAN moved their mean barriers by up to 0.7 eV, and the standard errors leave that out.", "A stack has a gap if r²SCAN gives it over 0.3 eV at its one k-point. The others are averaged in, and the mean is unsound if they are the majority.", "By our own rule, a cell is partly crystallised if its cations' strongest Bragg peak is over half a perfect crystal's. Glassy ones have 0.15 to 0.4 of it, and some lie between.", "The hybrid's gaps of these glasses can miss those of real films by about 2 eV either way. Silica's is 9.9 eV against a measured 8.9 (Afanas'ev and Stesmans, 2000)."], "against_photoemission": "This very pair wasn't compared. In the check's Si₀.₆Hf₀.₄O₂ on Si, the insulator's conduction edge over the channel's valence edge is 0.28 eV above one group's measured value, and the barrier for holes is 1.22 eV above one group's measured value. In the check's SiO₂ on Si, the insulator's conduction edge over the channel's valence edge is 0.11 eV below the median of 3 series of measurements (whose values span 0.2 eV), and the barrier for holes is 1.13 eV above the median of 5 series of measurements (whose values span 0.5 eV). This design may miss by another amount.", "percent_of_stacks_with_a_gap": 80.0, "channel_gap_ev": 1.117, "values": {"electron_barrier_ev": 2.176, "hole_barrier_ev": 4.56, "insulator_gap_ev": 7.853, "density_g_cm3": 2.682, "optical_permittivity": 2.716}, "standard_errors_of_sampling": {"electron_barrier_ev": 0.16, "hole_barrier_ev": 0.158, "insulator_gap_ev": 0.087, "density_g_cm3": 0.024, "optical_permittivity": 0.021}, "standard_deviation_between_stacks_ev": 0.456, "with_the_glass_edges_from": {"r2scan": {"electron_barrier_ev": 1.109, "hole_barrier_ev": 2.739}, "hse06": {"electron_barrier_ev": 1.624, "hole_barrier_ev": 3.502}, "dielectric_dependent_pbe0_at_rest": {"electron_barrier_ev": 2.339, "hole_barrier_ev": 4.675}}, "partly_crystallised_but_counted_with_the_rest": {"stacks": "0 of 10", "cells_of_the_glass": "0 of 6"}, "definitions": "The barrier for holes is the channel's valence edge less the insulator's, and that for electrons is the insulator's conduction edge less the channel's. By our own rule, the glass's valence edge passes over one filled level for every 20 anions, which in oxides usually puts it 0.2 to 0.7 eV under the highest, and with nitrogen can put it further. Its conduction edge passes over up to as many empty levels that are spread over fewer than ten atoms.", "run_times": ["r²SCAN and HSE06 on the channel's crystal in our DFT code (8 atoms): 26 s on 16 vCPUs (Intel Xeon).", "melt, quench and vibrations of the glass with PET-MAD, 6 runs (112 atoms): 978 to 3,005 s each on 4 vCPUs (AMD EPYC, Intel Xeon).", "r²SCAN relaxation of the glass in our DFT code, 6 runs (112 atoms): 117 to 459 s each on 16 vCPUs (AMD EPYC).", "levels of the glass in our DFT code, once with HSE06 and twice with dielectric-dependent PBE0, 6 runs (112 atoms): 226 to 379 s each on 16 vCPUs (AMD EPYC, Intel Xeon).", "melt and quench of the insulator on the channel with PET-MAD, 10 runs (230 atoms): 698 to 2,153 s each on 16 vCPUs (AMD EPYC, Intel Xeon).", "r²SCAN relaxation of the stack in our DFT code, 10 runs (230 atoms): 158 to 344 s each on 16 vCPUs (AMD EPYC, Intel Xeon)."]}